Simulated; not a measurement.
{"formula": "AuCl3", "space_group": "P2_1/c", "property": "relaxed structure and ground state", "method": {"name": "PBE+D3", "program": "dft", "in_general": "The crystal is relaxed with density functional theory in a plane-wave PAW code, using PBE+D3, with spin. That is PBE, a GGA functional, with the D3(BJ) correction for dispersion forces. DFT starts from a learned potential's guess (PET-MAD or PET-OMat) where that lies near the starting structure, and from the starting structure too where the guess goes far. A few collinear magnetic orders are tried wherever a moment survives, and the relaxation keeps the starting symmetry unless such an order lowers it. All this is at 0 K, for perfectly ordered crystals, without zero-point energy, spin–orbit coupling or a Hubbard U."}, "values": {"volume_Å3_per_atom": 26.67, "density_g_per_cm3": 4.72, "formation_energy_eV_per_atom": -0.353, "band_gap_eV": 1.12, "least_direct_gap_eV": 1.2, "magnetic_order": "none"}, "structure": {"cell": {"a": 6.481, "b": 11.033, "c": 6.551, "beta": 114.36}, "sites": [["Au", "4e", 0.0415, 0.0879, 0.2352], ["Cl", "4e", 0.1933, 0.6589, 0.1115], ["Cl", "4e", 0.2654, 0.0062, 0.0608], ["Cl", "4e", 0.3458, 0.1734, 0.5153]], "relaxed_in": "PBE+D3", "starting_structure": "a measured one from the Crystallography Open Database", "before_relaxation": {"space_group": "P2_1/c", "cell": {"a": 6.57, "b": 11.04, "c": 6.44, "beta": 113.3}, "sites": [["Au", "4e", 0.0415, 0.0868, 0.2337], ["Cl", "4e", 0.18, 0.662, 0.105], ["Cl", "4e", 0.258, 0.003, 0.059], ["Cl", "4e", 0.335, 0.169, 0.509]]}}, "measured": ["Measured at an unlisted temperature: a = 6.570 Å, b = 11.040 Å, c = 6.440 Å and β = 113.30° (Clark et al., Acta Crystallographica, 1958; COD 2310075). The relaxed volume is 0.5% smaller. In the measured cell, the relaxed fractional coordinates put every atom within 0.09 Å of its measured place."], "notes_on_the_results": {"notes": ["Relaxed AuCl₃: space group P2_1/c, 16 atoms in the primitive cell, 26.67 Å³ per atom, 4.72 g/cm³", "Neighbours: Au has 4 Cl at 2.27 to 2.37 Å [AuCl₄ square, angles 85 to 93°]. Cl1 has 1 Au at 2.28 Å. Cl2 has 2 Au at 2.36 and 2.37 Å (95° apart). Cl3 has 1 Au at 2.27 Å. The shortest Au–Au distance is 3.49 Å.", "The strongest bonds, judged by their lengths, form separate Au₂Cl₆ groups, and the shortest contact between those is Cl–Cl at 3.42 Å.", "DFT ends in this structure both from the starting structure and from a learned potential's guess.", "Formation energy: −0.353 eV per atom, from fcc Au (space group Fm-3m) and Cl₂ molecules.", "Magnetism: no moments survive from a start with parallel spins.", "Band gap (PBE+D3): 1.12 eV, indirect, from the zone-boundary point k = (0.5, 0, 0) to a point near k = (0.56, 0, −0.39). The least direct gap is 1.20 eV, at a point near k = (0.53, 0, −0.15). Here k is in the reciprocal axes of the conventional cell."]}, "run_times": {"this_calculation": ["PBE+D3 single point, 2 runs (16 atoms, spin-polarised): 12 s (20 k-points) and 13 s (24 k-points) on 4 vCPUs (AMD EPYC).", "PBE+D3 relaxation, 3 runs (16 atoms): from 15 s (18 k-points, 6 steps) to 22 s (20 k-points, 8 steps) on 4 vCPUs (AMD EPYC), summing to 53 s.", "PBE+D3 relaxation (16 atoms, 96 k-points, 2 steps): 7 s on 16 vCPUs (AMD EPYC).", "PBE+D3 single point with band energies (16 atoms, 24 k-points, bands at 88 k-points): 10 s on 16 vCPUs (AMD EPYC).", "PBE+D3 single point with band energies, 2 runs (16 atoms, 24 k-points): 10 s (bands at 20 k-points) and 16 s (bands at 42 k-points) on 4 vCPUs (AMD EPYC).", "s-dftd3, D3 dispersion energies at several volumes (16 atoms): 1 s on 4 vCPUs (AMD EPYC).", "Together these used 12 vCPU-minutes."]}}